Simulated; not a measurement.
{"formula": "LaMg2Ni9", "space_group": "R-3m", "property": "barrier to an atom's migration", "of": {"atom": "Ni", "mechanism": "interstitial", "path": "the easiest"}, "method": {"name": "r²SCAN in a supercell, on paths from nudged elastic bands in the learned potential PET-OMat", "program": "The DFT code, with UPET 0.3.1 and ASE 3.30 for the paths", "known_error": ""}, "notes": ["The barrier is the least energy, above the lowest form of one isolated interstitial, at which the hops that were found join into an endless path. The energy to make the interstitial, its binding to other defects, and zero-point motion are left out.", "The supercell has 48 atoms and repeats every 9.6 Å, with the crystal's lattice held. The interstitial is neutral, since the crystal is a metal.", "Each energy has its own size correction, for the strain between the defect and its periodic copies, which the potential finds in a cell of 288 atoms.", "For such a defect a potential can be much farther from DFT than for a simple ion in a salt. PET-OMat takes no spins as input, and learned mostly from parallel ones.", "The search follows a limited number of forms and hops, and can miss a lower path.", "Fixed settings of the search for hops, unless a run says otherwise: BFGS relaxes the defect's forms to 0.015 eV/Å or for 150 steps, whichever comes first. Each hop is first relaxed halfway along, in up to 5 of the roomiest ways past the atoms in between. Only hops that may bear on a barrier, and a few more, get a band, by one of those ways. Another way gets one only if its middle lies below that band's top, so a lower way can be missed. A band starts with 5 to 9 images between its ends, and has springs of 1 eV/Å² and the improved tangent. FIRE moves it to 0.3 eV/Å or for 25 steps, and then, with its top image climbing and looser limits for the others, to 0.04 eV/Å or for 80 steps. A band that passes a resting place is split there. A top image that hasn't settled is then moved on its own, by BFGS. A hop is given up if its ends relax to other places, if over 0.12 eV/Å is left on its top image, or if an atom jumps over 2.2 Å between images. In a larger cell BFGS relaxes each form and saddle to 0.01 eV/Å or for 110 steps, with a saddle kept from moving along its unstable mode, or along its band if none is found. It counts as lost there if its fastest atom's distance to one of its 4 nearest neighbours changes by over 0.3 Å. Any band still running 120 minutes into the search is stopped, and so is any relaxation at 180 minutes.", "Fixed settings of the denser bands in PET-OMat: up to 12 hops that still have no saddle, and may decide the easiest path or the barrier that was asked for, get such bands from two starts, and keep the lower. Those have 7 to 35 images between their ends, whatever number the run has set, and springs of 5 eV/Å². FIRE moves them whole for up to 250 steps, and only then do their top images climb, by BFGS. They are given up 220 minutes into the search, and in this potential the search's other two limits on time are 180 minutes longer than usual.", "Fixed settings of DFT's correction of a hop: it takes up to 10 quasi-Newton steps, which start from the potential's force constants and move no atom over 0.2 Å. They end once the next is predicted to change the energy by under 0.02 eV, or 0.06 after the last that is allowed, and that change is added. A saddle whose first forces reach 0.15 eV/Å (rms) is also tested by a step off it, if any step is left."], "caution": "The crystal's structure or ground state is in some doubt; see the notes after the results.", "structure": {"cell": {"a": 4.866, "c": 23.522}, "sites": [["La", "3a", 0, 0, 0], ["Mg", "6c", 0, 0, 0.1451], ["Ni", "3b", 0, 0, 0.5], ["Ni", "6c", 0, 0, 0.3337], ["Ni", "18h", 0.1652, 0.8348, 0.248]], "relaxed_in": "r²SCAN", "starting_structure": "a measured one from the Crystallography Open Database"}, "values": {"barrier_eV": 0.79, "path_crosses_the_crystal": "in the ab plane", "hops_calculated_in_DFT": [{"between": "form B and form B", "length_Å": 2.43, "direction": "along a", "saddle_above_the_lowest_form_eV": 0.79}, {"between": "form B and form B", "atoms_move_by_Å": [2.43, 2.43], "saddle_above_the_lowest_form_eV": 0.83}, {"between": "form B and form B", "atoms_move_by_Å": [2.44, 2.43], "saddle_above_the_lowest_form_eV": 0.84}, {"between": "form A and form A", "atoms_move_by_Å": [2.47, 2.47], "saddle_above_the_lowest_form_eV": 1.01}], "neighbours_of_the_moving_atom": {"at_the_limiting_saddle": "2 Ni at 2.15 Å and 3 Mg at 2.18 to 2.51 Å", "nearest_other_atom_there": "Ni at 2.58 Å", "nearest_Ni_there_had_they_not_moved": "1.61 Å"}, "size_correction_in_the_barrier_eV": -0.11, "by_the_learned_potential_alone": {"barrier_eV": 0.78, "energies_along_the_limiting_hop_without_size_correction_eV": [0.35, 0.54, 0.79, 0.89, 0.8, 0.54, 0.35], "limiting_hop_bows_by_Å": 0.6}}, "ground_state": {"method": "r²SCAN", "program": "dft", "energy_above_hull_meV_per_atom": 8, "magnetic_order": "ferromagnetic"}, "notes_on_the_results": {"notes": ["The potential's own figures, the hops' lengths, the neighbours at the saddle and the size corrections come from structures that the learned potential PET-OMat relaxed and DFT didn't. The potential was trained on PBE.", "As the potential relaxes it, without DFT, the interstitial can rest in several forms. Form A is at (0.67, 0.33, 0.27), with 1 Mg at 2.25 Å, 1 La at 2.31 Å and 6 Ni at 2.45 Å. Form B, which is 0.30 eV higher, is at (0.33, 0.17, 0.17), with 2 Mg at 2.17 Å and 6 Ni at 2.38 to 2.42 Å.", "The search found no way from form A onto the endless path that is as low as the path itself, whose forms lie about 0.3 eV or more above that one. That difference is part of the barrier, which therefore suits interstitials that have had time to settle among their forms. One that is already on the path moves more easily. For the lowest interstitial, the limiting saddle and 1 of the other saddles, DFT's energy is that of a structure which the potential relaxed and DFT didn't, since DFT's forces on it were already small.", "The supercell's net moment is 12.9 μB with the interstitial at rest, and 13.1 at the saddle, where the moving Ni has 0.4. Each was started from one pattern of spins, and other states of the spins or orbitals, which weren't searched, could shift the barrier.", "On the potential's interstitial and saddle, r²SCAN found forces of 0.07 eV/Å (rms), for which the change from relaxing, under 0.02 eV, was only estimated.", "Of 14 candidate hops, the potential has a finished band for each. With no correction for the cell's size, it has the limiting hop's top at 0.89 eV. The lowest hops that this calculation left to the potential are one from form A to form B, of 2.72 Å, with its top at 1.07 eV; one from form A to form B, in which 2 atoms move together, by 2.47 and 2.36 Å, at 1.18 eV; one from form A to form A, in which 2 atoms move together, by 3.22 and 3.22 Å, at 1.29 eV.", "Joining hops into one network in all three directions takes 1.32 eV without a size correction, by a calculation that rests partly on structures which only the potential relaxed.", "In the supercell the potential has 0.89 eV for the saddle that limits its own easiest path, and on the same structures, with no atom moved, a second potential, MACE-MPA-0, has 0.98 eV.", "The remaining notes are on the crystal's structure and ground state.", "DFT often gives a metal weak moments that the real one lacks, so this one's may not be real."]}, "run_times": {"this_property": ["The learned potential PET-OMat, relaxations and nudged elastic bands for an interstitial's hops, then single points of the smaller cell in MACE-MPA-0 (49 atoms, at least 14 paths, minima and saddles relaxed again with 289 atoms): 34 min on 16 vCPUs (AMD EPYC).", "The learned potential PET-OMat, finite-difference Hessian to precondition DFT's steps, 5 runs (49 atoms): 24 to 39 s each on 4 vCPUs, summing to 2.7 min.", "r²SCAN single point, 7 runs (49 atoms, 108 k-points, spin-polarised): 2.5 to 4.6 min each on 16 vCPUs, summing to 25 min.", "Together these used 16 vCPU-hours."]}}